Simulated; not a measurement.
{"formula": "SrPtGe3", "space_group": "I4mm", "property": "surface energy and work function", "of": {"face": "(1 0 1)", "terminations": ["half a plane of Sr, with Ge at 1.00 Å beneath it as cut", "half a plane of Sr, with Ge at 1.05 Å beneath it as cut"]}, "method": {"name": "r²SCAN on a slab", "program": "dft", "known_error": "In our r²SCAN tests, work functions were 0.2 eV too low on average and up to 0.7 (37 faces of 16 crystals), and five elements' mean surface energies within 21% of measurement; compounds' are untested."}, "notes": ["The surface stress is rough: in our test on one face of a metal, it went from 0.8 to 1.9 N/m with the mesh and the thickness.", "The cut leaves half of one plane on each side, and a face that ends in a whole plane can have very different values.", "The cut breaks 24.0 Sr–Ge (3.33 to 3.44 Å), 10.0 Sr–Pt (3.52 to 3.59 Å), 4.0 Ge–Ge (2.70 Å) and 4.0 Pt–Ge (2.51 Å) bonds per nm², for the two new faces together.", "The slab's two sides differ, so its energy and stress are their means, and any pair of numbers is in the order of the terminations.", "The slab is bare and stoichiometric. A learned potential (PET-OMat) chose its cut and starting positions, from which r²SCAN relaxed it, with its middle held. A reconstruction may have been missed, and no other thickness was tried.", "The values leave out spin–orbit coupling."], "structure": {"cell": {"a": 4.504, "c": 10.152}, "sites": [["Sr", "2a", 0, 0, 0], ["Pt", "2a", 0, 0, 0.3534], ["Ge", "2a", 0, 0, 0.5973], ["Ge", "4b", 0, 0.5, 0.244]], "relaxed_in": "r²SCAN", "starting_structure": "a calculated one from the Materials Project", "slab": {"atoms": 40, "thickness_A": 16.5, "surface_cell": {"a": 5.99, "b": 8.75, "gamma": 107.3}}}, "values": {"mean_surface_energy_J_per_m2": 0.89, "work_function_eV": [2.92, 2.81], "mean_tensile_surface_stress_averaged_over_directions_N_per_m": 1.3, "outer_atoms_move_out_from_slab_middle_A": [{"Sr": -0.26}, {"Sr": -0.33}]}, "ground_state": {"method": "r²SCAN", "program": "dft", "energy_above_hull_meV_per_atom": 0, "magnetic_order": "none"}, "notes_on_the_results": {"notes": ["Another cut of this face gives 0.92 J/m², as the mean of its two sides."]}, "run_times": {"this_property": ["The learned potential PET-OMat, first guess at the structure, which DFT may not use (5 atoms): 6 s on 4 vCPUs (AMD EPYC).", "The learned potential PET-OMat, screening and relaxations of candidate slabs, 3 runs (at most 112 atoms): from 31 s (1 face) to 2.9 min (12 faces) on 16 vCPUs (AMD EPYC), summing to 3.9 min.", "r²SCAN relaxation in a fixed cell, 5 runs (cell with vacuum): from 12 s (15 atoms, 64 k-points, 4 steps) to 2.1 min (40 atoms, 35 k-points, 4 steps) on 16 vCPUs (AMD EPYC), summing to 4.7 min.", "r²SCAN single point, 7 runs: from 31 s (5 atoms, 2,088 k-points) to 3.0 min (40 atoms, 70 k-points, cell with vacuum) on 16 vCPUs (AMD EPYC), summing to 8.5 min.", "r²SCAN single point, 3 runs: from 43 s (15 atoms, 144 k-points, cell with vacuum) to 2.0 min (5 atoms, 2,304 k-points) on 4 vCPUs, summing to 4.3 min.", "Together these used 4.9 vCPU-hours.", "These runs were for 5 cuts of its faces together."]}}